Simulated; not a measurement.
{"formula": "ZrSi", "space_group": "Pnma", "property": "vacancy", "of": {"defect": "Zr vacancy", "charge": 0}, "method": {"name": "r²SCAN supercell, relaxed in a fixed cell", "program": "dft", "known_error": "In 25 pure metals the vacancy's energy was 0.3 eV from the measured one on average and up to 1.1 eV off; no alloy or metallic compound was checked, and of magnetic compounds only two oxides, whose O vacancies were 0.3 and 0.9 eV too high."}, "notes": ["It is in a supercell of 48 atoms that repeats every 9.6 Å.", "In the compound the chemical potential of Zr is at most its element's, and wherever it is lower, the vacancy costs less by as much."], "structure": {"cell": {"a": 7.006, "b": 3.794, "c": 5.317}, "sites": [["Zr", "4c", 0.1755, 0.25, 0.125], ["Si", "4c", 0.0428, 0.25, 0.637]], "relaxed_in": "r²SCAN", "starting_structure": "a calculated one from the Materials Project"}, "values": {"formation_energy_with_its_atom_put_in_its_element_eV": 4.04, "the_same_with_no_atom_moved_eV": 4.22, "element_as": "ω-Zr (space group P6/mmm, lower in r²SCAN than its usual form)", "change_of_net_moment_muB": 0.0}, "ground_state": {"method": "r²SCAN", "program": "dft", "energy_above_hull_meV_per_atom": 0, "magnetic_order": "none"}, "notes_on_the_results": {"notes": ["Relaxing moves the nearest atoms: 7 Si by 0.06 Å inwards on average.", "A learned potential (PET-OMat) gave DFT its first guess, and found no other low minimum by pushing the atoms around this vacancy."]}, "run_times": {"this_property": ["The learned potential PET-OMat, relaxations of a supercell with a vacancy (47 atoms, 1 defect position): 20 s on 16 vCPUs (AMD EPYC).", "r²SCAN relaxation in a fixed cell, 2 runs (24 k-points, 4 steps): 38 s (47 atoms) and 39 s (48 atoms) on 16 vCPUs (AMD EPYC).", "r²SCAN single point, 4 runs (47 atoms): from 23 s (24 k-points) to 3.0 min (180 k-points) on 16 vCPUs (AMD EPYC), summing to 5.4 min.", "r²SCAN single point, 2 runs (8 atoms): 8 s (144 k-points) and 62 s (1,080 k-points) on 4 vCPUs (Intel Xeon 6975P-C).", "Together these used 2.0 vCPU-hours.", "Its runs, timed or not, include those on the perfect crystal, but not any shared ones behind its element's energy."]}}